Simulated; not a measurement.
{"formula": "Ca3AuZn", "space_group": "C2/m", "property": "Bader charges", "method": {"name": "r²SCAN, with Bader's analysis of the density", "program": "our DFT code", "known_error": "In our tests on over 100 crystals, our DFT code's and VASP's mean charges of an element differed by 0.01 e in the median, and by about 0.3 e at most, in perchlorates, where our DFT code's match a calculation with all the electrons."}, "notes": ["Sites are numbered by element in the order of the structure's list, and are given only where an element's atoms differ by 0.05 e or more.", "A Bader charge is not an oxidation state: in a salt it's usually smaller, and in an alloy it also counts how the atoms share the space.", "Our own script averages the atoms' charges, and gives any maximum of the density on a bond between two like atoms of a non-metal or metalloid to those atoms.", "Electrons between the atoms, as in an electride, count as an atom's unless the density has a maximum there.", "The values leave out spin–orbit coupling."], "values": {"mean_charges_e": {"Ca": 1.12, "Au": -1.98, "Zn": -1.39}, "charges_of_unlike_sites_e": {"Ca1": 0.8, "Ca2": 1.35, "Ca3": 1.22}, "mean_basin_volumes_Å3": {"Ca": 21.0, "Au": 45.3, "Zn": 38.2}}, "structure": {"cell": {"a": 21.094, "b": 4.122, "c": 6.811, "beta": 98}, "sites": [["Ca", "4i", 0.0104, 0, 0.2442], ["Ca", "4i", 0.1808, 0, 0.1083], ["Ca", "4i", 0.3651, 0, 0.3845], ["Au", "4i", 0.4262, 0, 0.9973], ["Zn", "4i", 0.2412, 0, 0.5998]], "relaxed_in": "r²SCAN", "starting_structure": "a calculated one from the Alexandria database"}, "ground_state": {"method": "r²SCAN", "program": "our DFT code", "energy_above_hull_meV_per_atom": 68, "magnetic_order": "none"}, "run_times": {"this_property": ["Our DFT code, r²SCAN single point with Bader charges (10 atoms, 288 k-points): 16 s on 16 vCPUs (AMD EPYC)."]}}